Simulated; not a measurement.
{"formula": "Li2CuNpSe4", "space_group": "P2/m", "property": "relaxed structure and formation energy", "method": {"name": "r²SCAN", "program": "dft", "known_error": "On compounds of Pa to Cm in our tests, with or without rVV10, it missed over 50 measured formation enthalpies by 0.07 to 0.08 eV per atom and 147 volumes by 2.2% on average."}, "notes": ["A learned potential took the relaxation's first steps, and DFT finished it. No distortion of lower symmetry was looked for, except any that an order of spins or orbitals brings, so the crystal may be unstable against one.", "The hull is built from a list of measured and predicted phases of these elements, in the same method. Most of those were relaxed by a learned potential and then loosely by DFT, which in a few left the potential's cell as it was.", "In our tests the cohesive energies of 22 transition metals missed by 0.4 eV per atom on average, and a compound carries its elements' errors in proportion.", "In our tests the cohesive energies of Th to Cm missed by up to 1 eV per atom.", "The states at the Fermi level are averaged over about 0.1 eV.", "A label such as Li1 counts that element's sites, in the structure's order.", "The formation energy is relative to bcc Li, fcc Cu, α-Np and trigonal Se.", "Our list of phases has no other structure of this formula, so none was compared.", "A partly filled 5f shell has several states in r²SCAN, and a calculation can end in one that is up to 0.1 eV per atom above the lowest, with another gap and another ranking of the magnetic orders.", "The moments on neptunium are the spins alone, without the orbital moment, which opposes the spin and is usually as large or larger. The real moments on neptunium, and their order, may be quite different, or they may vanish.", "Neptunium has no stable isotope, so this crystal is radioactive.", "r²SCAN puts the filled 5f levels of neptunium too high and the empty ones too low, which can close a gap, and then makes its magnetic order unreliable.", "r²SCAN can give a metal moments that are too large, or that the real one lacks, and can choose the wrong order."], "caution": "Some of these results are doubtful; see the notes after them.", "structure": {"cell": {"a": 6.483, "b": 4.019, "c": 6.805, "beta": 107.71}, "sites": [["Li", "1a", 0, 0, 0], ["Li", "1e", 0.5, 0.5, 0], ["Cu", "1f", 0, 0.5, 0.5], ["Np", "1g", 0.5, 0, 0.5], ["Se", "2m", 0.241, 0, 0.749], ["Se", "2n", 0.229, 0.5, 0.2588]], "relaxed_in": "r²SCAN", "before_relaxation": {"source": "a calculated one from the Alexandria database", "space_group": "P2/m", "cell": {"a": 6.393, "b": 4.017, "c": 6.835, "beta": 107.72}, "sites": [["Li", "1a", 0, 0, 0], ["Li", "1e", 0.5, 0.5, 0], ["Cu", "1f", 0, 0.5, 0.5], ["Np", "1g", 0.5, 0, 0.5], ["Se", "2m", 0.2463, 0, 0.7497], ["Se", "2n", 0.2354, 0.5, 0.257]]}}, "values": {"formation_energy_eV_per_atom": -1.126, "energy_above_hull_meV_per_atom": 94, "cohesive_energy_eV_per_atom": 3.82, "band_gap_eV": 0.0, "states_at_fermi_level_per_eV_per_atom": 0.32, "unenhanced_sommerfeld_coefficient_mJ_per_K2_per_mol_of_atoms": 0.74, "density_g_per_cm3": 6.2, "volume_Å3_per_atom": 21.11, "magnetic_order": "ferrimagnetic", "kind_of_order_is_decided_in_this_method": false, "net_moment_μB_per_formula_unit": 2.04, "formation_energy_with_spin_orbit_eV_per_atom": -1.123, "band_gap_with_spin_orbit_eV": 0.0, "states_at_fermi_level_with_spin_orbit_per_eV_per_atom": 0.32, "dimensions_of_bonding": 3, "is_polar": false, "nearest_neighbours_Å": {"Cu–Se": 2.53, "Li–Se": 2.64, "Np–Se": 2.72}, "neighbours": {"Li1": "6 Se (2 at 2.64 and 4 at 2.78 Å) [LiSe₆ octahedron, angles 84 to 96°]", "Li2": "6 Se (4 at 2.83 and 2 at 2.84 Å) [LiSe₆ octahedron]", "Cu": "6 Se (2 at 2.53 and 4 at 2.78 Å) [CuSe₆ octahedron, uneven bonds, angles 86 to 94°]", "Np": "6 Se (2 at 2.72 and 4 at 2.84 Å) [NpSe₆ octahedron]", "Se1": "3 Li (1 at 2.64 and 2 at 2.83 Å), 1 Np at 2.72 Å and 2 Cu at 2.78 Å", "Se2": "1 Cu at 2.53 Å, 3 Li (2 at 2.78 and 1 at 2.84 Å) and 2 Np at 2.84 Å"}, "shortest_distances_of_other_pairs_Å": {"Li–Li": 3.81, "Cu–Np": 3.81, "Li–Cu": 3.92, "Li–Np": 3.92}, "lowest_mixture_of_other_formulas": [{"formula": "Li2Se", "space_group": "Fm-3m", "share_of_atoms": 0.375, "formation_energy_eV_per_atom": -1.429, "structure_is_from": "the Materials Project"}, {"formula": "NpSe2", "space_group": "Pbcm", "share_of_atoms": 0.375, "formation_energy_eV_per_atom": -1.69, "structure_is_by_analogy": true}, {"formula": "CuSe", "space_group": "P-3m1", "share_of_atoms": 0.25, "formation_energy_eV_per_atom": -0.203, "structure_is_from": "our own calculations"}], "energy_above_that_mixture_meV_per_atom": 94}, "notes_on_the_results": {"notes": ["The values with spin–orbit coupling rest on a further run, with no atom moved and the spins started along c. All the others leave it out. With Pa to Cm we haven't tested the coupling's effect on the formation energy against measurement, and it can differ much between functionals and between programs. The coupling's change in the states at the Fermi level is only rough, above all near a band's edge, since its tetrahedra aren't corrected for the bands' curvature.", "Spin–orbit coupling's changes are from two runs, with it and without it. The run without it is a repeat with damped mixing, since a first one ended in another state. The run without it has the ground state's energy to within 3 meV per atom, and no repeat with it ended clearly lower, though a few starts can't rule out a lower state.", "Through its 6 Se, Li1 shares edges with 6 Li, 4 Cu and 2 Np, and corners with 6 Np. Through its 6 Se, Li2 shares edges with 6 Li, 2 Cu and 4 Np, and corners with 6 Cu. Through its 6 Se, Cu shares edges with 6 Li, 2 Cu and 4 Np, and corners with 6 Li. Through its 6 Se, Np shares edges with 6 Li, 4 Cu and 2 Np, and corners with 6 Li.", "The magnetic order is undecided, since the states that were compared may fill their orbitals differently."]}, "run_times": {"relaxation_and_ground_state": ["The learned potential PET-OMat, first guess at the structure, which DFT may not use (8 atoms): 11 s on 4 vCPUs (AMD EPYC).", "r²SCAN single point, 2 runs (8 atoms): 45 s (250 k-points, light settings) and 4.0 min (54 k-points, spin-polarised) on 4 vCPUs (Intel Xeon).", "r²SCAN single point, 17 runs (spin-polarised): from 17 s (8 atoms, 294 k-points, light settings) to 11 min (16 atoms, 288 k-points) on 16 vCPUs, summing to 53 min.", "r²SCAN relaxation, with its SCF unconverged (8 atoms, 240 k-points, spin-polarised): 97 s on 16 vCPUs (Intel Xeon).", "r²SCAN relaxation, 2 runs (spin-polarised): 6.5 min (16 atoms, 135 k-points, 8 steps) and 16 min (8 atoms, 240 k-points, 7 steps) on 16 vCPUs (Intel Xeon).", "r²SCAN relaxation, 2 runs (16 atoms, spin-polarised): 11 min (135 k-points, 8 steps) and 19 min (288 k-points, 7 steps) on 32 vCPUs (Intel Xeon).", "r²SCAN single point with band energies, 2 runs (8 atoms, 528 k-points, spin-polarised): 3.2 min (bands at 357 k-points) and 3.4 min (bands at 56 k-points) on 16 vCPUs (AMD EPYC).", "r²SCAN single point with density of states (8 atoms, 120 k-points, 960-point k-mesh for the density of states, spin-polarised): 27 s on 16 vCPUs (Intel Xeon).", "r²SCAN single point with density of states, 2 runs (8 atoms, 120 k-points, 960-point k-mesh for the density of states, spin-polarised): 2.8 to 3.3 min each on 4 vCPUs (Intel Xeon).", "r²SCAN+SOC single point with density of states, 3 runs (8 atoms, 120 k-points, 960-point k-mesh for the density of states): 4.6 to 17 min each on 16 vCPUs, summing to 37 min.", "Together these used 49 vCPU-hours."]}}